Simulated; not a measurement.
{"formula": "CuF2·2H2O", "space_group": "C2/m", "property": "refractive index and optical absorption", "method": {"name": "r²SCAN+rVV10 by independent particles, moved to HSE06's gap, without excitons, local fields, phonons or spin–orbit coupling", "program": "dft", "known_error": "We have no test on magnets, and in our tests on 54 other crystals with direct gaps over 1.2 eV, it missed the refractive index measured below the gap by 3% on average."}, "notes": ["The onsets share the error of HSE06's gap. In our tests on nine magnetic oxides of copper, HSE06's gap was always wider than the measured one, by 1.4 eV on average.", "The remaining notes are on the crystal's structure and ground state.", "Without a U, the gap in r²SCAN+rVV10 of a compound with moments on an open d shell can be several times too narrow.", "r²SCAN+rVV10 can choose the wrong magnetic order, or give one to a crystal that really has none."], "caution": "Some of these results are doubtful; see the notes after them.", "structure": {"cell": {"a": 6.39, "b": 7.34, "c": 3.228, "beta": 106.76}, "sites": [["Cu", "2a", 0, 0, 0], ["O", "4g", 0, 0.2604, 0], ["H", "8j", 0.1063, 0.3375, 0.2066], ["F", "4i", 0.2355, 0, 0.5228]], "relaxed_in": "r²SCAN+rVV10", "starting_structure": "a calculated one from the Materials Project"}, "values": {"refractive_index_at_long_wavelengths": 1.5, "electronic_permittivity": 2.25, "refractive_index_at_589_nm": 1.51, "refractive_index_at_589_nm_by_polarisation": {"at 36° from a": 1.42, "along b": 1.53, "at 53° from c": 1.57}, "birefringence_at_long_wavelengths": 0.145, "birefringence_at_589_nm": 0.152, "abbe_number": 70, "onset_of_direct_absorption_at_1_per_μm_eV": 5.3, "onset_above_band_gap_eV": 0.03, "onset_of_direct_absorption_at_10_per_μm_eV": 5.9, "direct_absorption_at_589_nm_per_μm": 0, "efficiency_of_an_ideal_solar_cell_0.5_μm_thick_by_direct_absorption_percent": 0.0}, "measured": ["Measured: refractive index 1.534 (powder, at 589 nm, greatest principal value, grain immersion).", "Measured: refractive index 1.502 (powder, at 589 nm, least principal value, grain immersion).", "Measured: refractive index 1.522 (powder, at 589 nm, middle principal value, grain immersion)."], "ground_state": {"method": "r²SCAN+rVV10", "program": "dft", "energy_above_hull_meV_per_atom": 0, "magnetic_order": "antiferromagnetic"}, "notes_on_the_results": {"notes": ["Every transition is moved up by 3.26 eV, which makes the least direct gap 5.28 eV, as in HSE06. That is also its band gap.", "The transition across r²SCAN+rVV10's least direct gap is forbidden or nearly so: its Kane energy 2|p|²/m is under 0.01 eV. No transition at that point up to 3.0 eV higher has a mean Kane energy of 1 eV.", "Some polarisation reaches 1 per μm at 5.29 eV, and each has done so by 5.85 eV. But they don't all reach it at once until 6.03 eV.", "Up to 12 eV, the mean ε₂, smoothed by 0.1 eV, has peaks of 1.7 at 6.0 eV and 1.5 at 9.0 eV.", "The shift exceeds the gap that it corrects, so the strength of the absorption near the edge is uncertain. Where that absorption is strong, the index is uncertain too, even at long wavelengths. In a magnet one shift for all transitions is crude, and those within an ion's own shell, which colour many such crystals, are missing."]}, "run_times": {"this_property": ["HSE06 single point with band energies (18 atoms, 63 k-points, bands at 8 k-points, spin-polarised): 20 s on 16 vCPUs (AMD EPYC).", "r²SCAN+rVV10 single point with independent-particle optics (18 atoms, 252 k-points, 63-point k-mesh for the optics, 89 bands, k·p interpolation between the k-points, spin-polarised): 25 s on 16 vCPUs (AMD EPYC).", "r²SCAN+rVV10 single point with independent-particle optics (18 atoms, 252 k-points, 1 k-point for the optics, 23 empty bands, spin-polarised): 30 s on 16 vCPUs (AMD EPYC).", "Together these used 20 vCPU-minutes."]}}